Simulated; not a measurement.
{"formula": "Na6GaP3", "space_group": "P-1", "property": "band gap", "method": {"name": "HSE06, without phonons or spin–orbit coupling, but for the values that name the coupling", "program": "dft", "known_error": "In our tests on 150 semiconductors to which it gave 1 to 4 eV, HSE06 missed the measured gap by 0.3 eV on average, and was up to about 1 eV too narrow in ionic ones."}, "notes": ["Coordinates of k are in the reciprocal axes of the conventional cell."], "structure": {"cell": {"a": 7.894, "b": 7.956, "c": 16.793, "alpha": 94.3, "beta": 94.99, "gamma": 119.66}, "sites": [["Na", "2i", 0.0228, 0.3284, 0.0675], ["Na", "2i", 0.0432, 0.728, 0.3033], ["Na", "2i", 0.1031, 0.0809, 0.1963], ["Na", "2i", 0.1646, 0.4758, 0.4316], ["Na", "2i", 0.2102, 0.9281, 0.6975], ["Na", "2i", 0.2318, 0.2312, 0.5571], ["Na", "2i", 0.2449, 0.8724, 0.5013], ["Na", "2i", 0.2882, 0.6583, 0.8025], ["Na", "2i", 0.3103, 0.0191, 0.0582], ["Na", "2i", 0.3629, 0.7457, 0.1951], ["Na", "2i", 0.3715, 0.6261, 0.9991], ["Na", "2i", 0.4482, 0.4716, 0.3058], ["Ga", "2i", 0.29, 0.2916, 0.8742], ["Ga", "2i", 0.4529, 0.1238, 0.3745], ["P", "2i", 0.0113, 0.3178, 0.8815], ["P", "2i", 0.1544, 0.1142, 0.3798], ["P", "2i", 0.2405, 0.5944, 0.6182], ["P", "2i", 0.303, 0.0068, 0.8817], ["P", "2i", 0.4143, 0.4189, 0.1307], ["P", "2i", 0.4455, 0.8257, 0.371]], "relaxed_in": "r²SCAN", "starting_structure": "a calculated one from the Open Quantum Materials Database"}, "values": {"band_gap_eV": 1.8, "gap_type": "indirect, but nearly direct", "valence_top_at": "zone-boundary point k = (0.5, −0.5, 0)", "conduction_bottom_at": "Γ", "least_direct_gap_eV": 1.81, "least_direct_gap_at": "Γ", "band_gap_with_spin_orbit_eV": 1.8}, "ground_state": {"method": "r²SCAN", "program": "dft", "energy_above_hull_meV_per_atom": 0, "band_gap_eV": 1.56, "magnetic_order": "none"}, "notes_on_the_results": {"notes": ["Spin–orbit coupling doesn't change the gap in r²SCAN on this structure, and so is taken not to change HSE06's."]}, "run_times": {"this_property": ["HSE06 single point with band energies (40 atoms, 9 k-points, bands at 10 k-points): 53 s on 32 vCPUs (AMD EPYC).", "r²SCAN+SOC single point with band energies (40 atoms, 12 k-points, with a search for the band edges over many further k-points): 31 s on 16 vCPUs (AMD EPYC).", "Together these used 37 vCPU-minutes.", "Of these, the runs added for a study of the band edges with spin–orbit coupling (methods run: r²SCAN+SOC) used 8.3 vCPU-minutes.", "A calculation may also rest on runs that weren't added for it."]}}